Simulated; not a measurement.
{"formula": "CuCdSnO4", "space_group": "Imma", "property": "orbital make-up of the electronic states", "method": {"name": "r²SCAN+U (U = 3 eV on Cu), with Löwdin's projections of the states", "program": "our DFT code", "known_error": "In our tests on eleven compounds of Cr to Ni, VASP's U, which acts on other orbitals than our DFT code's, gave the d states 1 to 9 points more of the valence edge, in one made the lowest empty state another band's, and moved the d states' centre up by up to 0.4 eV and the anion's p down by up to 0.6 in the five where those were compared, while another choice of orbitals often changes a share by 10 to 60% of itself."}, "notes": ["Our DFT code projects the states on free atoms' orbitals, made orthogonal by Löwdin's method, and our own script averages over energy, so counts and shares are approximate.", "A shell's centre is the mean energy of the middle 80% of its filled states, over all its element's atoms, and its marks are the means around their 10% and 90% points. Its count includes its share of the bonds, so a formally empty shell has one too.", "What a shell has below the lowest energy that is counted, as in the 2s bands of N, O and F, is left out, so its count can be short.", "In our tests against measurement (in arXiv:1505.05245 and arXiv:2007.11150), r²SCAN put the d states of Zn and Cd 1.6 to 3.2 eV too high.", "Energies are from the valence-band top, and states are counted down to −12 eV, or −17 for Cd 4d and Sn 5s. A shell may have gaps between its marks, so its centre is a mean and needn't be a level. Weight in a distant band can pull a mark far out, and the centre too.", "The U lowers the filled states of the shell that it acts on and raises the empty ones, so these figures depend on its size.", "The shares of the highest filled and the lowest empty state are means over any states that are degenerate with them. Those within 0.3 eV can differ, since a flatter band nearby can outweigh that state.", "These states are calculated without spin–orbit coupling, which would split Sn 5p.", "The remaining notes are on the crystal's structure and ground state.", "In our tests on ten oxides and oxychlorides of divalent Cu, the gap in r²SCAN with a U missed measured ones by 0.4 eV on average, and was from 1.0 too narrow to 0.4 too wide.", "r²SCAN+U can choose the wrong magnetic order, or give one to a crystal that really has none."], "caution": "Some of these results are doubtful; see the notes after them.", "values": {"filled_shells": {"Cu 3d": {"electrons_per_atom": 9.2, "centre_eV": -3.13, "lower_mark_eV": -5.2, "upper_mark_eV": -1.2}, "Cd 4d": {"electrons_per_atom": 9.9, "centre_eV": -6.7, "lower_mark_eV": -7.2, "upper_mark_eV": -4.6}, "Sn 5s": {"electrons_per_atom": 0.6, "centre_eV": -6.51, "lower_mark_eV": -7.5, "upper_mark_eV": -4.3}, "Sn 5p": {"electrons_per_atom": 0.9, "centre_eV": -3.98, "lower_mark_eV": -6.1, "upper_mark_eV": -2.2}, "O 2p": {"electrons_per_atom": 5.1, "centre_eV": -2.68, "lower_mark_eV": -5.9, "upper_mark_eV": -0.7}}, "shares_within_0.3_eV_of_the_valence_band_top_percent": {"O 2p": 72, "Cu 3d": 23, "Cd 4d": 1, "the rest": 3}, "shares_within_0.3_eV_of_the_conduction_band_bottom_percent": {"Sn 5s": 14, "O 2p": 10, "Cu 3d": 1, "the rest": 74}, "shares_of_the_highest_filled_state_percent": {"O 2p": 73, "Cu 3d": 24, "Cd 4d": 1, "the rest": 3}, "shares_of_the_lowest_empty_state_percent": {"Sn 5s": 15, "O 2p": 5, "Cu 3d": 1, "the rest": 79}}, "structure": {"cell": {"a": 5.939, "b": 6.261, "c": 9.612}, "sites": [["Cu", "4c", 0.25, 0.25, 0.25], ["Cd", "4e", 0, 0.25, 0.6576], ["Sn", "4a", 0, 0, 0], ["O", "8h", 0, 0.0406, 0.216], ["O", "8i", 0.227, 0.25, 0.9917]], "relaxed_in": "r²SCAN+U (U = 3 eV on Cu)", "starting_structure": "a calculated one from the Alexandria database"}, "ground_state": {"method": "r²SCAN+U", "program": "our DFT code", "energy_above_hull_meV_per_atom": 21, "magnetic_order": "antiferromagnetic"}, "notes_on_the_results": {"notes": ["The rest of the states lies in shells that aren't named, such as most elements' outer s, or in no orbital, as between the atoms. At the conduction-band bottom it is so large that the named shells are a poor description. Most metals' empty p shells aren't projected on, so their neighbours' counts and shares take in part of that weight.", "The remaining notes are on the crystal's structure and ground state.", "The electrons with a U may settle in several states, and this is the lowest that a search found in this cell."]}, "run_times": {"this_property": ["Our DFT code, r²SCAN+U single point with density of states (28 atoms, 48 k-points, 567-point k-mesh for the density of states, spin-polarised): 3.3 min on 16 vCPUs (Intel Xeon)."]}}